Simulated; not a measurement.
{"formula": "Ca2Ir3ZnSi4", "space_group": "P-4m2", "property": "orbital make-up of the electronic states", "method": {"name": "r²SCAN, with Löwdin's projections of the states", "program": "our DFT code", "known_error": "In our tests on 61 crystals, our DFT code and VASP agreed within 0.05 eV on a centre and 1 point on a share nine times in ten, but another choice of orbitals often changes a share by 10 to 60% of itself, and typically moves a centre by 0.1 eV, or by 0.3 for an early metal's d and 0.7 for a metal's p."}, "notes": ["Our DFT code projects the states on free atoms' orbitals, made orthogonal by Löwdin's method, and our own script averages over energy, so counts and shares are approximate.", "A shell's centre is the mean energy of the middle 80% of its filled states, over all its element's atoms, and its marks are the means around their 10% and 90% points. Its count includes its share of the bonds, so a formally empty shell has one too.", "In our tests against measurement (in arXiv:1505.05245 and arXiv:2007.11150), r²SCAN put the d states of Zn and Cd 1.6 to 3.2 eV too high.", "Energies are from the Fermi level, and states are counted down to −12 eV, or −17 for Zn 3d and Si 3p. A shell may have gaps between its marks, so its centre is a mean and needn't be a level. Weight in a distant band can pull a mark far out, and the centre too.", "Densities of states are of both spins, and are converged to about 5%, except beside narrow peaks and in dips. Those at the Fermi level are averaged over about 0.1 eV, so beside a steep edge they take in its tail.", "The rest of the states lies in shells that aren't named, such as most elements' outer s, or in no orbital, as between the atoms. Most metals' empty p shells aren't projected on, so their neighbours' counts and shares take in part of that weight.", "The empty d shell of Ca is projected on for the shares, and not for the counts.", "The d shell of Ca is wide enough to take in part of the neighbours' states, so its weight at the Fermi level can be too high.", "These states are calculated without spin–orbit coupling, which would split Ir 5d."], "structure": {"cell": {"a": 4.076, "c": 10.175}, "sites": [["Ca", "2g", 0, 0.5, 0.2528], ["Ir", "1a", 0, 0, 0], ["Ir", "2g", 0, 0.5, 0.6262], ["Zn", "1b", 0.5, 0.5, 0], ["Si", "1c", 0.5, 0.5, 0.5], ["Si", "1d", 0, 0, 0.5], ["Si", "2g", 0, 0.5, 0.8631]], "relaxed_in": "r²SCAN", "starting_structure": "a calculated one from the Alexandria database"}, "values": {"filled_shells": {"Ir 5d": {"electrons_per_atom": 8.3, "centre_eV": -3.36, "lower_mark_eV": -5.8, "upper_mark_eV": -1.3}, "Zn 3d": {"electrons_per_atom": 9.9, "centre_eV": -7.9, "lower_mark_eV": -8.4, "upper_mark_eV": -7.4}, "Si 3p": {"electrons_per_atom": 3.1, "centre_eV": -3.96, "lower_mark_eV": -7.2, "upper_mark_eV": -0.7}}, "states_at_the_fermi_level_per_eV_per_atom": 0.49, "mean_states_per_eV_per_atom_in_ranges_from_the_fermi_level": {"−1.5 to 0 eV": 0.45, "−0.3 to 0 eV": 0.45, "0 to 0.3 eV": 0.51, "0 to 1.5 eV": 0.38}, "shares_at_the_fermi_level_percent": {"Si 3p": 36, "Ir 5d": 34, "Ca 3d": 17, "the rest": 12}, "states_at_the_fermi_level_per_eV_per_atom_of_its_element": {"Ca 3d": 0.42, "Ir 5d": 0.56, "Zn 3d": 0.021, "Si 3p": 0.44}}, "ground_state": {"method": "r²SCAN", "program": "our DFT code", "energy_above_hull_meV_per_atom": 94, "magnetic_order": "none"}, "notes_on_the_results": {"notes": ["Within 1.5 eV of the Fermi level the density of states, per eV and atom and averaged over about 0.1 eV, is highest (0.56) at the lower end of that range. Within 1.5 eV of the Fermi level it is lowest (0.25) at +1.40 eV."]}, "run_times": {"this_property": ["Our DFT code, r²SCAN single point with density of states, 2 runs (10 atoms, 324 k-points, 1,792-point k-mesh for the density of states): 24 to 25 s each on 16 vCPUs (AMD EPYC).", "Of these, the runs added for the analysis of the shells (methods run: r²SCAN) used 6.4 vCPU-minutes.", "Of these, the runs added for the analysis of the Fermi level (methods run: r²SCAN) used 6.7 vCPU-minutes.", "A calculation may also rest on runs that weren't added for it."]}}